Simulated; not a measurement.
{"formula": "La3Mg5Ag2", "space_group": "P4/mbm", "property": "Bader charges", "method": {"name": "r²SCAN, with Bader's analysis of the density", "program": "our DFT code", "known_error": "In our tests on over 100 crystals, our DFT code's and VASP's mean charges of an element differed by 0.01 e in the median, and by about 0.3 e at most, in perchlorates, where our DFT code's match a calculation with all the electrons."}, "notes": ["Sites are numbered by element in the order of the structure's list, and are given only where an element's atoms differ by 0.05 e or more.", "A Bader charge is not an oxidation state: in a salt it's usually smaller, and in an alloy it also counts how the atoms share the space.", "Our own script averages the atoms' charges, and gives any maximum of the density on a bond between two like atoms of a non-metal or metalloid to those atoms.", "Electrons between the atoms, as in an electride, count as an atom's unless the density has a maximum there."], "caution": "The crystal's structure or ground state is in some doubt; see the notes after the results.", "structure": {"cell": {"a": 10.888, "c": 4.508}, "sites": [["La", "2a", 0, 0, 0], ["La", "4g", 0.1796, 0.6796, 0], ["Mg", "2c", 0, 0.5, 0.5], ["Mg", "8j", 0.063, 0.224, 0.5], ["Ag", "4g", 0.3858, 0.8858, 0]], "relaxed_in": "r²SCAN", "starting_structure": "a calculated one from the Alexandria database"}, "values": {"mean_charges_e": {"La": 0.99, "Mg": 0.49, "Ag": -2.72}, "charges_of_unlike_sites_e": {"La1": 0.69, "La2": 1.13, "Mg1": 1.06, "Mg2": 0.35}, "mean_basin_volumes_Å3": {"La": 30.1, "Mg": 18.3, "Ag": 42.7}}, "ground_state": {"method": "r²SCAN", "program": "our DFT code", "energy_above_hull_meV_per_atom": 19, "magnetic_order": "ferromagnetic", "kind_of_order_is_decided_in_this_method": false}, "notes_on_the_results": {"notes": ["The remaining notes are on the crystal's structure and ground state.", "The magnetic order is undecided, since a rougher run with opposed spins, which are slight within the atomic spheres, ended near or below parallel spins and wasn't followed up. DFT often gives a metal weak moments that the real one lacks, so this one's may not be real."]}, "run_times": {"this_property": ["Our DFT code, r²SCAN single point with Bader charges (20 atoms, 192 k-points, spin-polarised): 94 s on 16 vCPUs (AMD EPYC)."]}}